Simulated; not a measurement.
{"formula": "ScZr2Zn9", "space_group": "R-3m", "property": "orbital make-up of the electronic states", "method": {"name": "r²SCAN, with Löwdin's projections of the states", "program": "our DFT code", "known_error": "In our tests on 61 crystals, our DFT code and VASP agreed within 0.05 eV on a centre and 1 point on a share nine times in ten, but another choice of orbitals often changes a share by 10 to 60% of itself, and typically moves a centre by 0.1 eV, or by 0.3 for an early metal's d and 0.7 for a metal's p."}, "notes": ["Our DFT code projects the states on free atoms' orbitals, made orthogonal by Löwdin's method, and our own script averages over energy, so counts and shares are approximate.", "A shell's centre is the mean energy of the middle 80% of its filled states, over all its element's atoms, and its marks are the means around their 10% and 90% points. Its count includes its share of the bonds, so a formally empty shell has one too.", "In our tests against measurement (in arXiv:1505.05245 and arXiv:2007.11150), r²SCAN put the d states of Zn and Cd 1.6 to 3.2 eV too high.", "Energies are from the Fermi level, and states are counted down to −17 eV. A shell may have gaps between its marks, so its centre is a mean and needn't be a level. Weight in a distant band can pull a mark far out, and the centre too.", "Densities of states are of both spins, and are converged to about 5%, except beside narrow peaks and in dips. Those at the Fermi level are averaged over about 0.1 eV, so beside a steep edge they take in its tail.", "The rest of the states lies in shells that aren't named, such as most elements' outer s, or in no orbital, as between the atoms. Most metals' empty p shells aren't projected on, so their neighbours' counts and shares take in part of that weight.", "The d shell of Sc is wide enough to take in part of the neighbours' states, so its weight in the filled states and at the Fermi level can be too high.", "The remaining notes are on the crystal's structure and ground state.", "r²SCAN can give a metal moments that are too large, or that the real one lacks, and can choose the wrong order."], "values": {"filled_shells": {"Sc 3d": {"electrons_per_atom": 2.2, "centre_eV": -1.47, "lower_mark_eV": -5.6, "upper_mark_eV": -0.2}, "Zr 4d": {"electrons_per_atom": 3.6, "centre_eV": -1.63, "lower_mark_eV": -5.4, "upper_mark_eV": -0.3}, "Zn 3d": {"electrons_per_atom": 10.0, "centre_eV": -7.55, "lower_mark_eV": -8.2, "upper_mark_eV": -7.0}}, "states_at_the_fermi_level_per_eV_per_atom": 0.44, "mean_states_per_eV_per_atom_in_ranges_from_the_fermi_level": {"−1.5 to 0 eV": 0.55, "−0.3 to 0 eV": 0.45, "0 to 0.3 eV": 0.43, "0 to 1.5 eV": 0.38}, "shares_at_the_fermi_level_percent": {"Zr 4d": 44, "Sc 3d": 18, "Zn 3d": 2, "the rest": 36}, "states_at_the_fermi_level_per_eV_per_atom_of_its_element": {"Sc 3d": 0.95, "Zr 4d": 1.14, "Zn 3d": 0.012}}, "structure": {"cell": {"a": 5.192, "c": 24.784}, "sites": [["Sc", "3a", 0, 0, 0], ["Zr", "6c", 0, 0, 0.144], ["Zn", "3b", 0, 0, 0.5], ["Zn", "6c", 0, 0, 0.3349], ["Zn", "18h", 0.1635, 0.8365, 0.2495]], "relaxed_in": "r²SCAN", "starting_structure": "a calculated one from the Alexandria database"}, "ground_state": {"method": "r²SCAN", "program": "our DFT code", "energy_above_hull_meV_per_atom": 11, "magnetic_order": "ferromagnetic"}, "notes_on_the_results": {"notes": ["Within 1.5 eV of the Fermi level the density of states, per eV and atom and averaged over about 0.1 eV, is highest (0.71) at −0.80 eV. It stays above half of that from −2.12 to +0.68 eV, which reaches beyond those 1.5 eV. Within 1.5 eV of the Fermi level it is lowest (0.25) at +0.85 eV."]}, "run_times": {"this_property": ["Our DFT code, r²SCAN single point with density of states (12 atoms, 8×8×8 k-mesh, 15×15×15 k-mesh for the density of states, spin-polarised): 79 s on 16 vCPUs (AMD EPYC)."]}}